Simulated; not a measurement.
{"property": "how strain changes a hop's barrier", "host": "hexagonal La2O3", "formula": "La2O3", "defect": "an interstitial Sn", "symbol": "Sn_i", "method": "Plane-wave PAW DFT, in a supercell of 120 sites with one k-point away from Γ, Gaussian smearing of 0.01 eV and no symmetry, at 0 K and without vibrations, dispersion or spin–orbit coupling. The starts are the lowest form and the highest saddle of the lowest path for long-range travel that a search with elastic bands had found in r²SCAN, without strain and with an older build. r²SCAN relaxed the atoms to 0.005 eV/Å without strain, and to 0.01 at each strain of the series. The saddle, to twice those forces, came from a minimum-mode search that tested its curvature and order once but not its ends, and was mostly followed by relaxations across that mode and our own Newton steps along it. HSE06 and PBEsol each moved the atoms again, without strain. Each method has its own lattice and elastic constants, and its cutoff's middle is 570 eV in r²SCAN, 510 eV in HSE06 and 510 eV in PBEsol. Each relaxed cell was searched for lower electronic states. A strained one starts from the unstrained structure and magnetic order, so another form may come lower under strain. Dipoles come from the stress less the perfect supercell's, averaged over the defect's own symmetry.", "known_error": "This kind missed its check against measurements. The main methods missed five measured migration volumes, all small, by 93% of their mean size on average. Only one was in a host with a gap, germanium, where r²SCAN has the right sign but over twice the size. No saddle's anisotropy was checked. A migration volume can depend on the supercell's size, mostly in oxides and Ge. In r²SCAN a larger supercell changed 13 of 77 migration volumes by over 10% and 0.5 Å³, with a median of 19% among those. Ten of them were among the 32 in oxides, and two among the five in Ge.", "definitions": "Strain and stress are positive in tension. The conventional cell's a lies along x and its b in the plane of x and y, and tensors are listed as xx, yy, zz, yz, xz and xy. The elastic dipole is minus the formation energy's slope in the strain, with the atoms' chemical potentials fixed. The relaxation volume is that energy's slope in the pressure, where 1 Å³ is 6.24 meV/GPa. It's the crystal's change of volume at a fixed number of sites. An atom's listed neighbours are only its nearest, and may leave out bonds that are over about a tenth longer. The barrier is the saddle's energy over the lowest form's, which needn't lie beside it, and leaves out the defect's formation. The migration dipole is the saddle's less the mean over the lowest form's orientations, and a positive migration volume means that pressure raises the barrier. Under biaxial strain the crystal is a film on the named plane with a free face, and under uniaxial stress a bar along the named direction with free sides, both by linear elasticity. Slopes are for the printed orientation under each equivalent plane or direction. The series takes at each sign the one that lowers the energy most, as if the defect could turn, and does so for the form and the saddle separately, so it gives the easiest copy of this hop, which needn't be enough for long-range travel. The barrier's slopes hold only while a strain splits the lowest form's orientations by less than kT.", "notes": ["This charge needn't be the stable one at a given Fermi level.", "Without strain, one such path runs only within one plane, or any equivalent one, and the search found none as low that spreads further."], "host_crystal": {"space_group": "P-3m1", "a_b_c_Å": {"r²SCAN": [3.935, 3.935, 6.127], "HSE06": [3.919, 3.919, 6.139], "PBEsol": [3.906, 3.906, 6.041]}, "volume_per_atom_Å3": {"r²SCAN": 16.43, "HSE06": 16.33, "PBEsol": 15.97}, "bulk_modulus_GPa": {"r²SCAN": 116, "HSE06": 117, "PBEsol": 117}, "elastic_constants_in_r²SCAN_GPa": {"C11": 212, "C12": 127, "C13": 85, "C14": 31, "C24": -31, "C33": 134, "C44": 64, "C56": 31, "C66": 43}, "band_gap_eV": {"r²SCAN": 4.23, "HSE06": 5.28, "PBEsol": 3.77}, "gap_under_pressure_meV_per_GPa": {"r²SCAN": 1.8, "HSE06": 5.2, "PBEsol": 2.1}}, "lowest_form": {"charge": 0, "net_spin_μB": 0, "structure_in_r²SCAN": {"point_group_within_0.1_Å": "1", "in_words": "One Sn lies between the sites, with 2 O at 2.10 to 2.13 Å and 3 La at 2.89 to 2.97 Å. One O has 1 Sn at 2.13 Å, 2 La at 2.39 to 2.42 Å and 2 La at 2.57 to 2.67 Å, and lies 1.05 Å from a site of O, which in the perfect crystal has 4 neighbours at a mean 2.39 Å. One O lies between the sites, with 4 La at 2.33 to 2.46 Å and 1 O at 2.75 Å. A site of O, which in the perfect crystal has 4 neighbours at a mean 2.39 Å, is empty, with 2 La at 2.38 to 2.41 Å, 1 La at 2.76 Å and 1 La at 3.00 Å from its middle. The host's other largest moves are La by 0.78 Å, La by 0.61 Å, La by 0.50 Å and O by 0.44 Å.", "nearest_atoms_Å": ["O 1.16 -0.83 -2.18", "Sn 0.89 0.35 -0.42", "O -1.06 0.25 1.95", "O 2.74 -0.03 0.49", "La -2.99 -0.91 1.35", "La -1.00 2.52 1.34", "La 0.96 -3.16 -1.73", "La -1.05 0.32 4.36", "La 3.29 0.31 -2.15", "La 0.93 -1.21 2.02", "La 1.04 -0.87 -4.75", "La -1.27 0.26 -2.35", "O -3.27 1.57 2.94", "O -0.96 -2.46 2.90"]}, "Bader_charges_and_volumes_in_r²SCAN": "Sn +0.33 e and 23.7 Å³; O -1.35 e and 12.4 Å³; O -1.36 e and 12.8 Å³; the perfect host's La +2.09 e and 18.8 Å³; the perfect host's O -1.39 e and 14.8 Å³", "elastic_dipole_eV": {"r²SCAN": [29.4, 23.0, 30.9, -5.5, -3.5, -2.0], "HSE06": [30.4, 23.9, 31.6, -5.6, -3.8, -2.2], "PBEsol": [28.3, 21.6, 29.6, -4.9, -3.3, -1.3]}, "relaxation_volume_Å3": {"r²SCAN": 40.4, "HSE06": 40.9, "PBEsol": 38.3}}, "saddle": {"charge": 0, "net_spin_μB": 0, "structure_in_r²SCAN": {"point_group_within_0.1_Å": "-1", "in_words": "One Sn lies between the sites, with 2 O at 2.32 Å, 2 O at 2.74 Å and 2 La at 2.82 Å. One O has 1 Sn at 2.32 Å and 4 La at 2.38 to 2.62 Å, and lies 1.15 Å from a site of O, which in the perfect crystal has 4 neighbours at a mean 2.39 Å. The host's other largest moves are O by 1.15 Å, La by 0.92 Å, La by 0.92 Å and O by 0.45 Å.", "nearest_atoms_Å": ["O 0.47 -0.27 -1.02", "Sn -0.47 0.27 1.02", "O -1.42 0.80 3.07", "La 0.48 -2.61 -0.62", "La 2.52 0.80 -0.43", "La 0.54 -0.27 -3.51", "La -1.89 0.82 -1.35", "O -1.52 2.67 0.22", "O 0.57 -2.14 1.83", "La 0.94 -0.29 3.40", "O -1.84 -1.64 -2.18"]}, "Bader_charges_and_volumes_in_r²SCAN": "Sn +0.30 e and 25.0 Å³; O -1.36 e and 12.3 Å³", "elastic_dipole_eV": {"r²SCAN": [32.5, 16.3, 34.4, 0.8, 10.0, -0.1], "HSE06": [33.8, 17.1, 35.0, 0.8, 10.2, 0.1], "PBEsol": [31.4, 15.5, 34.5, 0.5, 9.6, -0.3]}, "relaxation_volume_Å3": {"r²SCAN": 42.5, "HSE06": 42.8, "PBEsol": 41.9}}, "hop": {"largest_moves_between_its_ends": "Sn by (0.2, 2.1, 0.3) Å", "barrier_eV": {"r²SCAN": 0.66, "HSE06": 0.68, "PBEsol": 0.65}, "migration_dipole_eV": {"r²SCAN": [6.3, -9.9, 3.5, 0.8, 10.0, -0.1], "HSE06": [6.6, -10.0, 3.4, 0.8, 10.2, 0.1], "PBEsol": [6.4, -9.4, 4.9, 0.5, 9.6, -0.3]}, "migration_volume_Å3": {"r²SCAN": 2.2, "HSE06": 2.0, "PBEsol": 3.6}, "slopes_of_the_barrier": {"meV_per_%_of_biaxial_strain": {"(0 0 1)": {"r²SCAN": 80, "HSE06": 74, "PBEsol": 94}}, "meV_per_%_of_strain_under_uniaxial_stress": {"[1 0 0]": {"r²SCAN": -109, "HSE06": -118, "PBEsol": -105}, "[1 1 0]": {"r²SCAN": 148, "HSE06": 158, "PBEsol": 146}, "[0 1 0]": {"r²SCAN": 7, "HSE06": -2, "PBEsol": 14}}}, "classical_rates_with_an_assumed_prefactor_of_1e13_per_s": {"at_400_°C": {"log10_of_hops_per_s": {"r²SCAN": 8.0, "HSE06": 7.9, "PBEsol": 8.1}, "factor_at_1_GPa_of_pressure": {"r²SCAN": 0.79, "HSE06": 0.81, "PBEsol": 0.68}, "range_of_the_methods_in_decades": 0.2}}}, "agreement_of_the_methods": "Each of the defect's volumes and slopes has 3 methods. Of the 7 that aren't close to zero, they differ on the sign of 1 (the uniaxial slope for the barrier on [0 1 0]), and their range is a median 11% of the largest size.", "series_in_r²SCAN": {"hydrostatic_pressure": {"volume_change_%": [-1.5, 0.0, 1.5], "pressure_GPa": [1.79, 0.0, -1.68], "lowest_form": {"change_in_formation_energy_meV": [441, 0, -436], "mean_distance_from_Sn_to_its_2_nearest_O_Å": [2.113, 2.117, 2.122]}, "saddle": {"change_in_formation_energy_meV": [468, 0, -456], "mean_distance_from_Sn_to_its_2_nearest_O_Å": [2.298, 2.317, 2.337]}, "barrier_eV": [0.691, 0.664, 0.644]}, "biaxial_strain_on_(0 0 1)": {"strain_%": [-2.0, -1.0, 0.0, 1.0, 2.0], "stress_GPa": [-5.02, -2.41, 0.0, 2.2, 4.2], "volume_change_per_unit_strain": 0.73, "lowest_form": {"change_in_formation_energy_meV": [196, 114, 0, -146, -330], "mean_distance_from_Sn_to_its_2_nearest_O_Å": [2.12, 2.118, 2.117, 2.117, 2.118]}, "saddle": {"change_in_formation_energy_meV": [33, 33, 0, -67, -173], "mean_distance_from_Sn_to_its_2_nearest_O_Å": [2.339, 2.328, 2.317, 2.308, 2.3]}, "barrier_eV": [0.5, 0.583, 0.664, 0.743, 0.821]}, "uniaxial_stress_along_[1 0 0]_unless_another_is_named": {"strain_%": [-1.0, 0.0, 1.0], "stress_GPa": [-0.89, 0.0, 0.87], "volume_change_per_unit_strain": 0.14, "lowest_form": {"direction": ["[1 1 0]", null, "[1 0 0]"], "change_in_formation_energy_meV": [-37, 0, -128], "mean_distance_from_Sn_to_its_2_nearest_O_Å": [2.12, 2.117, 2.115]}, "saddle": {"direction": ["[1 1 0]", null, "[1 0 0]"], "change_in_formation_energy_meV": [-130, 0, -142], "mean_distance_from_Sn_to_its_2_nearest_O_Å": [2.322, 2.317, 2.318]}, "barrier_eV": [0.57, 0.664, 0.649]}}, "run_times": ["r²SCAN relaxation and search for lower states of the perfect supercell, in the DFT code (120 atoms): 177 s on 8 vCPUs (AMD EPYC).", "r²SCAN relaxation and search for lower states, in the DFT code (121 atoms): 1,714 s on 8 vCPUs (Intel Xeon).", "r²SCAN relaxations and searches for lower states under strain of the perfect supercell, in the DFT code, 4 runs (120 atoms): 315 to 698 s each on 8 vCPUs (AMD EPYC).", "r²SCAN relaxations and searches for lower states under strain, in the DFT code (121 atoms): 2,638 s on 8 vCPUs (Intel Xeon).", "r²SCAN saddle search and search for lower states, in the DFT code (121 atoms): 3,414 s on 8 vCPUs (Intel Xeon).", "r²SCAN saddle searches and searches for lower states under strain, in the DFT code (121 atoms): 7,357 s on 8 vCPUs (Intel Xeon).", "HSE06 relaxation and search for lower states of the perfect supercell, in the DFT code (120 atoms): 48 s on one H200.", "HSE06 relaxation and search for lower states, in the DFT code (121 atoms): 40 s on one H100.", "HSE06 saddle search and search for lower states, in the DFT code (121 atoms): 32 s on one H100.", "PBEsol relaxation and search for lower states of the perfect supercell, in the DFT code (120 atoms): 154 s on 8 vCPUs (AMD EPYC).", "PBEsol relaxation and search for lower states, in the DFT code (121 atoms): 177 s on 8 vCPUs (AMD EPYC).", "PBEsol saddle search and search for lower states, in the DFT code (121 atoms): 191 s on 8 vCPUs (Intel Xeon)."]}